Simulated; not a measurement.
{"formula": "MgAu5Ga", "space_group": "P4/mmm", "property": "plasma frequency and Fermi velocity", "method": {"name": "r²SCAN", "program": "The DFT code and BoltzTraP2 26.3.1", "known_error": "In our tests on 28 metals, its plasma frequencies missed the measured ones by 13% in the median and were mostly too high, most of all in the magnets Fe and FeSn, at 1.7 and 2.6 times the measured."}, "notes": ["BoltzTraP2 interpolated the bands from 390 irreducible k-points. The sums over the Fermi surface are at 300 K, without spin–orbit coupling. The plasma frequency is Drude's, unscreened. All electrons are taken to have one mean free path λ, which isn't calculated. Correlations that make electrons heavier are left out."], "values": {"plasma_frequency_eV": 7.77, "rms_fermi_velocity_1e5_m_per_s": 12.1, "resistivity_times_mean_free_path_1e-16_ohm_m2": 10.3, "lowest_plasma_frequency_eV": 7.75, "highest_plasma_frequency_eV": 7.82, "resistivity_times_mean_free_path_along_best_axis_1e-16_ohm_m2": 10.2, "resistivity_times_mean_free_path_along_worst_axis_1e-16_ohm_m2": 10.3}, "structure": {"cell": {"a": 4.231, "c": 7.003}, "sites": [["Mg", "1a", 0, 0, 0], ["Au", "1c", 0.5, 0.5, 0], ["Au", "4i", 0, 0.5, 0.2812], ["Ga", "1d", 0.5, 0.5, 0.5]], "relaxed_in": "r²SCAN", "starting_structure": "a calculated one from the Alexandria database"}, "ground_state": {"method": "r²SCAN", "program": "dft", "energy_above_hull_meV_per_atom": 21, "magnetic_order": "none"}, "notes_on_the_results": {"notes": ["The plasma frequency is 7.75 eV in the ab plane and 7.82 along c, with a root mean square of 7.77. On their own k-mesh, these sums have 0.28 states per eV and atom at the Fermi level.", "The resistivity times λ is 10.3 × 10⁻¹⁶ Ω m² in the ab plane and 10.2 along c, with a harmonic mean of 10.3."]}, "run_times": {"this_property": ["r²SCAN single point with band energies, 2 runs (7 atoms, 384 k-points): 13 s (bands at 72 k-points) and 20 s (bands at 165 k-points) on 4 vCPUs (AMD EPYC).", "r²SCAN single point with band energies, 3 runs (7 atoms, 384 k-points): from 11 s to 12 s (both of those: bands at 320 k-points) on 16 vCPUs (AMD EPYC), summing to 35 s.", "BoltzTraP2, band interpolation and Boltzmann transport, 3 runs (7 atoms, 5 bands): from 11 s (72 irreducible k-points) to 17 s (390 irreducible k-points) on 4 vCPUs (AMD EPYC), summing to 40 s.", "Together these used 14 vCPU-minutes."]}}